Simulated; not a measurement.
{"series": "Loss of CO from Pd(CO)ₙ as a neutral molecule, in the gas", "what_changes": "the number of ligands, n", "about": "These values are gathered from the members' own records, and the series may have further members that aren't given here. A pair of members is compared in the methods that have both. The methods disagree on it if two put it in opposite orders, each by more than any stated margin, and it's otherwise too close to tell if one is within that margin. Signs are counted likewise. A percentage is null where the mean size is within the margin. Agreement between methods doesn't show that they're right.", "quantities": [{"quantity": "the reaction's enthalpy at 298 K, in kJ/mol", "methods_and_checks": ["Single points, in Gaussian bases, on PBE0-D3(BJ) structures, with shared vibrational and spin–orbit terms. CCSD(T) is in a triple-zeta basis, with MP2's correction to quadruple zeta. A member may never have been made. The check that follows covers only the members that are marked as within it. On 25 measured binding enthalpies of neutral ligands (mostly CO on transition metals, and amines and ethers on group 13), ωB97M-V is off by a mean of 13 kJ/mol (12%), and misses the marks that were set beforehand."], "members": [{"member": "Pd(CO)4", "ωB97M-V": 33.9, "PBE0-D3(BJ)": 46.4, "r²SCAN-D4": 58.8, "ωB97M(2)": 51.6, "CCSD(T)": 42.4}, {"member": "Pd(CO)3", "ωB97M-V": 62.2, "PBE0-D3(BJ)": 77.6, "r²SCAN-D4": 92.7, "ωB97M(2)": 74.8, "CCSD(T)": 64.7}, {"member": "Pd(CO)2", "ωB97M-V": 122.2, "PBE0-D3(BJ)": 145.9, "r²SCAN-D4": 163.2, "ωB97M(2)": 141.2, "CCSD(T)": 136.3}], "agreement": {"margin": 4.0, "all methods": {"on_each_member's_sign": {"agree": 3, "disagree": 0}, "on_each_pair's_order": {"agree": 3, "disagree": 0}}, "PBE0-D3(BJ) against ωB97M-V": {"on_each_member's_sign": {"agree": 3, "disagree": 0}, "on_each_pair's_order": {"agree": 3, "disagree": 0}, "mean_difference": 17.2, "mean_absolute_difference_as_percent_of_the_mean_size": 23.6, "mean_absolute_difference_in_changes_between_members_as_percent_of_their_mean_size": 12.7}, "r²SCAN-D4 against ωB97M-V": {"on_each_member's_sign": {"agree": 3, "disagree": 0}, "on_each_pair's_order": {"agree": 3, "disagree": 0}, "mean_difference": 32.1, "mean_absolute_difference_as_percent_of_the_mean_size": 44.2, "mean_absolute_difference_in_changes_between_members_as_percent_of_their_mean_size": 18.2}, "ωB97M(2) against ωB97M-V": {"on_each_member's_sign": {"agree": 3, "disagree": 0}, "on_each_pair's_order": {"agree": 3, "disagree": 0}, "mean_difference": 16.4, "mean_absolute_difference_as_percent_of_the_mean_size": 22.6, "mean_absolute_difference_in_changes_between_members_as_percent_of_their_mean_size": 7.2}, "CCSD(T) against ωB97M-V": {"on_each_member's_sign": {"agree": 3, "disagree": 0}, "on_each_pair's_order": {"agree": 3, "disagree": 0}, "mean_difference": 8.37, "mean_absolute_difference_as_percent_of_the_mean_size": 11.5, "mean_absolute_difference_in_changes_between_members_as_percent_of_their_mean_size": 13.1}}}, {"quantity": "the length of the bond that breaks, in Å", "methods_and_checks": ["Relaxed in PBE0-D3(BJ), in the DFT code. On 33 measured gas-phase bond lengths, PBE0-D3(BJ) is off by a mean of 0.009 Å (0.5%), and passes the marks that were set beforehand."], "members": [{"member": "Pd(CO)4", "PBE0-D3(BJ)": 2.001}, {"member": "Pd(CO)3", "PBE0-D3(BJ)": 1.966}, {"member": "Pd(CO)2", "PBE0-D3(BJ)": 1.925}]}]}